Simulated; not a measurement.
{"formula": "MgSiO3", "space_group": "Pbcn", "property": "phonon spectrum", "method": {"name": "harmonic phonons by finite displacements in r²SCAN", "program": "The DFT code for the forces and phonopy 4.13 for the interpolation, with our own scripts for the force constants and sums", "known_error": "In our tests of r²SCAN on insulators without moments, the highest optical frequency at Γ, without any longitudinal shift, was typically 1.3% from the measured one (91 crystals) and the entropy at 298 K 1.2% (62), with nine in ten within about 6 and 4%, but one soft polar mode was 30% too low."}, "notes": ["The force constants are from frozen waves at 8 distinct wavevectors, on a superlattice that is at least 10 Å across.", "The LO–TO splitting is from Born charges and ε∞ found by perturbation theory with r²SCAN.", "The sums over the modes are given whether or not the crystal survives to each temperature, and leave out anharmonicity and thermal expansion.", "An instability between the calculated wavevectors could be missed, as could a weak one to a uniform strain.", "The Debye temperature is that of a Debye spectrum with the same mean frequency, and can lie far from the usual one, which rests on the sound waves.", "The dispersion's lines are in the reciprocal axes of the conventional cell, and run from Γ up to the wave that doubles the primitive cell. A point with * is interpolated, which is least sure for the lowest branches, and can make a real mode imaginary. At ζ = 0 the longitudinal modes have their shift for that direction. Only the lowest and the highest modes are listed, and … stands for the rest.", "Wavevectors q are in the reciprocal axes of the conventional cell.", "The remaining notes are on the crystal's structure and ground state.", "A real form can lie above another if it is made at high pressure or temperature. DFT can also misrank two forms, as r²SCAN puts rutile above anatase, and hcp Co above bcc.", "The gap in r²SCAN is typically 20 to 30% too narrow, by our tests."], "caution": "The crystal's structure or ground state is in some doubt; see the notes after the results.", "values": {"has_imaginary_modes": false, "highest_frequency_cm-1": 1158, "optical_frequencies_at_gamma_cm-1": [78, 110, 113, 119, 126, 138, 144, 150, 173, 179, 191, 198, 201, 205, 205, 207, 207, 212, 215, 216, 253, 255, 262, 265, 268, 273, 277, 280, 282, 287, 289, 296, 300, 310, 315, 315, 321, 328, 332, 333, 334, 336, 337, 340, 345, 371, 372, 373, 373, 378, 386, 387, 387, 389, 399, 409, 415, 420, 426, 432, 433, 435, 441, 446, 452, 462, 466, 468, 469, 482, 483, 487, 496, 510, 514, 518, 527, 527, 538, 538, 542, 544, 549, 567, 570, 636, 662, 667, 670, 715, 729, 746, 760, 898, 899, 920, 929, 936, 939, 942, 943, 951, 952, 1012, 1012, 1013, 1013, 1029, 1031, 1033, 1041, 1048, 1056, 1059, 1062, 1077, 1158], "frequencies_at_zone_boundary_cm-1": {"q = (1/2, 0, 0)": [70, 70, 70, 70, 121, 121, 131, 131, 140, 140, 150, 150, 156, 156, 187, 187, 208, 208, 215, 215, 232, 232, 240, 240, 258, 258, 261, 261, 268, 268, 283, 283, 293, 293, 300, 300, 304, 304, 310, 310, 314, 314, 333, 333, 352, 352, 359, 359, 372, 372, 377, 377, 386, 386, 393, 393, 401, 401, 410, 410, 425, 425, 436, 436, 450, 450, 453, 453, 456, 456, 477, 477, 477, 477, 495, 495, 514, 514, 515, 515, 534, 534, 542, 542, 557, 557, 568, 568, 645, 645, 677, 677, 720, 720, 755, 755, 908, 908, 912, 912, 939, 939, 942, 942, 977, 977, 1014, 1014, 1015, 1015, 1029, 1029, 1043, 1043, 1044, 1044, 1071, 1071, 1146, 1146], "q = (0, 1/2, 0)": [81, 81, 90, 90, 116, 116, 128, 128, 128, 128, 144, 144, 177, 177, 197, 197, 206, 206, 211, 211, 227, 227, 228, 228, 241, 241, 256, 256, 275, 275, 279, 279, 292, 292, 304, 304, 311, 311, 329, 329, 332, 332, 338, 338, 351, 351, 353, 353, 369, 369, 370, 370, 377, 377, 389, 389, 390, 390, 411, 411, 415, 415, 435, 435, 439, 439, 444, 444, 470, 470, 482, 482, 489, 489, 502, 502, 512, 512, 522, 522, 537, 537, 540, 540, 557, 557, 573, 573, 645, 645, 668, 668, 722, 722, 753, 753, 906, 906, 927, 927, 940, 940, 941, 941, 950, 950, 1010, 1010, 1025, 1025, 1037, 1037, 1042, 1042, 1051, 1051, 1056, 1056, 1152, 1152], "q = (1/2, 1/2, 0)": [87, 87, 108, 108, 114, 114, 118, 118, 127, 127, 140, 140, 184, 184, 192, 192, 209, 209, 229, 229, 231, 231, 237, 237, 240, 240, 252, 252, 256, 256, 277, 277, 284, 284, 299, 299, 315, 315, 324, 324, 324, 324, 339, 339, 358, 358, 362, 362, 366, 366, 367, 367, 372, 372, 392, 392, 397, 397, 399, 399, 429, 429, 432, 432, 444, 444, 448, 448, 468, 468, 481, 481, 488, 488, 495, 495, 512, 512, 515, 515, 537, 537, 540, 540, 558, 558, 580, 580, 636, 636, 673, 673, 722, 722, 754, 754, 909, 909, 912, 912, 941, 941, 941, 941, 979, 979, 990, 990, 1026, 1026, 1038, 1038, 1040, 1040, 1050, 1050, 1071, 1071, 1144, 1144], "q = (0, 1/2, 1/2)": [111, 111, 111, 111, 157, 157, 157, 157, 175, 175, 175, 175, 203, 203, 203, 203, 229, 229, 229, 229, 244, 244, 244, 244, 260, 260, 260, 260, 277, 277, 277, 277, 288, 288, 288, 288, 320, 320, 320, 320, 326, 326, 326, 326, 345, 345, 345, 345, 355, 355, 355, 355, 372, 372, 372, 372, 401, 401, 401, 401, 413, 413, 413, 413, 437, 437, 437, 437, 464, 464, 464, 464, 483, 483, 483, 483, 518, 518, 518, 518, 558, 558, 558, 558, 581, 581, 581, 581, 670, 670, 670, 670, 705, 705, 705, 705, 915, 915, 915, 915, 954, 954, 954, 954, 1000, 1000, 1000, 1000, 1026, 1026, 1026, 1026, 1053, 1053, 1053, 1053, 1090, 1090, 1090, 1090], "q = (0, 0, 1/2)": [122, 122, 140, 140, 152, 152, 156, 156, 163, 163, 187, 187, 199, 199, 213, 213, 216, 216, 225, 225, 232, 232, 242, 242, 258, 258, 265, 265, 265, 265, 280, 280, 288, 288, 290, 290, 309, 309, 321, 321, 330, 330, 330, 330, 340, 340, 342, 342, 357, 357, 358, 358, 365, 365, 384, 384, 396, 396, 410, 410, 411, 411, 418, 418, 440, 440, 440, 440, 463, 463, 467, 467, 475, 475, 493, 493, 498, 498, 526, 526, 554, 554, 567, 567, 571, 571, 600, 600, 650, 650, 682, 682, 703, 703, 709, 709, 908, 908, 923, 923, 942, 942, 966, 966, 999, 999, 1001, 1001, 1019, 1019, 1042, 1042, 1046, 1046, 1056, 1056, 1073, 1073, 1102, 1102], "q = (1/2, 1/2, 1/2)": [124, 124, 124, 124, 150, 150, 150, 150, 168, 168, 168, 168, 184, 184, 184, 184, 236, 236, 236, 236, 250, 250, 250, 250, 259, 259, 259, 259, 287, 287, 287, 287, 297, 297, 297, 297, 316, 316, 316, 316, 327, 327, 327, 327, 342, 342, 342, 342, 360, 360, 360, 360, 365, 365, 365, 365, 392, 392, 392, 392, 418, 418, 418, 418, 439, 439, 439, 439, 459, 459, 459, 459, 487, 487, 487, 487, 516, 516, 516, 516, 566, 566, 566, 566, 574, 574, 574, 574, 671, 671, 671, 671, 703, 703, 703, 703, 922, 922, 922, 922, 942, 942, 942, 942, 1003, 1003, 1003, 1003, 1028, 1028, 1028, 1028, 1061, 1061, 1061, 1061, 1084, 1084, 1084, 1084], "q = (1/2, 0, 1/2)": [125, 125, 125, 125, 159, 159, 159, 159, 166, 166, 166, 166, 203, 203, 203, 203, 218, 218, 218, 218, 247, 247, 247, 247, 260, 260, 260, 260, 283, 283, 283, 283, 300, 300, 300, 300, 310, 310, 310, 310, 326, 326, 326, 326, 339, 339, 339, 339, 352, 352, 352, 352, 380, 380, 380, 380, 396, 396, 396, 396, 416, 416, 416, 416, 441, 441, 441, 441, 458, 458, 458, 458, 488, 488, 488, 488, 512, 512, 512, 512, 561, 561, 561, 561, 587, 587, 587, 587, 664, 664, 664, 664, 706, 706, 706, 706, 922, 922, 922, 922, 942, 942, 942, 942, 1004, 1004, 1004, 1004, 1028, 1028, 1028, 1028, 1060, 1060, 1060, 1060, 1085, 1085, 1085, 1085]}, "dispersion_cm-1": {"(ζ, 0, 0)": {"ζ = 0": [0, 0, 0, 78, 110, 113, 119, 126, 138, 144, 150, 173, 179, 191, 198, 201, 205, "…", 1056, 1062, 1077, 1132, 1158], "ζ = 1/4*": [37, 41, 75, 78, 100, 119, 121, 126, 139, 142, 143, 163, 172, 173, 194, "…", 1052, 1065, 1075, 1137, 1155], "ζ = 1/2": [70, 70, 70, 70, 121, 121, 131, 131, 140, 140, 150, 150, 156, 156, 187, 187, 208, 208, 215, 215, 232, 232, 240, 240, 258, 258, 261, 261, 268, 268, "…", 1029, 1029, 1043, 1043, 1044, 1044, 1071, 1071, 1146, 1146]}, "(0, ζ, 0)": {"ζ = 0": [0, 0, 0, 78, 110, 113, 119, 126, 138, 144, 150, 173, 179, 191, 198, 201, 205, "…", 1056, 1059, 1062, 1148, 1158], "ζ = 1/4*": [44, 50, 68, 87, 108, 113, 122, 123, 136, 149, 152, 152, 174, 183, 197, 201, "…", 1052, 1059, 1059, 1149, 1156], "ζ = 1/2": [81, 81, 90, 90, 116, 116, 128, 128, 128, 128, 143, 143, 177, 177, 197, 197, 206, 206, 211, 211, 227, 227, 228, 228, 241, 241, 256, 256, 275, 275, "…", 1037, 1037, 1042, 1042, 1051, 1051, 1056, 1056, 1152, 1152]}, "(0, 0, ζ)": {"ζ = 0": [0, 0, 0, 78, 110, 113, 120, 126, 138, 144, 150, 174, 179, 191, 198, 201, 205, "…", 1059, 1062, 1077, 1083, 1158], "ζ = 1/4*": [70, 80, 92, 118, 142, 148, 157, 170, 175, 181, 184, 190, 191, 193, 195, "…", 1059, 1073, 1073, 1081, 1138], "ζ = 1/2": [122, 122, 140, 140, 152, 152, 156, 156, 163, 163, 187, 187, 199, 199, 213, 213, 216, 216, 225, 225, 232, 232, 242, 242, 258, 258, 265, 265, 265, 265, "…", 1042, 1042, 1046, 1046, 1056, 1056, 1073, 1073, 1102, 1102]}}, "density_of_states": {"bin_width_cm-1": 100, "percent_of_modes": [2, 11, 17, 19, 15, 10, 4, 3, 0, 8, 10, 1]}, "mean_frequency_cm-1": 496, "mean_frequency_by_element_cm-1": {"Mg": 323, "Si": 596, "O": 520}, "debye_temperature_of_the_mean_frequency_K": 952, "widest_gap_cm-1": 138, "branch_groups": [{"branches": 88, "range_cm-1": [0, 610], "kinetic_energy_percent": {"O": 58, "Mg": 27, "Si": 15}}, {"branches": 8, "range_cm-1": [631, 760], "kinetic_energy_percent": {"Si": 50, "O": 47}}, {"branches": 24, "range_cm-1": [898, 1158], "kinetic_energy_percent": {"O": 71, "Si": 29}}], "zero_point_energy_meV_per_atom": 92.3, "vibrational_free_energy_meV_per_atom": {"50 K": 92, "100 K": 92, "200 K": 86, "298 K": 75, "600 K": 10, "1000 K": -127}, "vibrational_entropy_J_per_K_mol_atoms": {"50 K": 0.4, "100 K": 2.3, "200 K": 8.0, "298 K": 13.6, "600 K": 27.0, "1000 K": 38.6}, "isochoric_heat_capacity_J_per_K_mol_atoms": {"50 K": 1.2, "100 K": 4.9, "200 K": 11.9, "298 K": 16.1, "600 K": 21.7, "1000 K": 23.6}, "isochoric_specific_heat_at_298_K_J_per_g_K": 0.803, "mean_on_site_force_constant_N_per_m": {"Mg": 171, "Si": 756, "O": 341}, "rms_displacement_along_one_axis_at_298_K_Å": {"Mg": 0.075, "Si": 0.062, "O": 0.081}, "rms_displacement_along_one_axis_at_0_K_Å": {"Mg": 0.05, "Si": 0.04, "O": 0.055}, "rms_displacement_by_axis_at_298_K_Å": {"Mg": {"a": 0.079, "b": 0.077, "c": 0.069}, "Si": {"a": 0.059, "b": 0.067, "c": 0.06}, "O": {"a": 0.077, "b": 0.088, "c": 0.077}}}, "measured": ["Measured on MgSiO3 (Pbca): Debye temperature 732 K (single crystal, from elastic constants, mean sound speed from measured single-crystal elastic constants).", "Measured on MgSiO3 (enstatite, Pbca): Debye temperature 731 K (298 K, from elastic constants, from room-temperature elastic moduli).", "Measured on MgSiO3 (enstatite, Pbca): Debye temperature 731 K (from elastic constants, from room-temperature mean sound velocity).", "Measured on MgSiO3 (enstatite, Pbca): heat capacity 81.84 J/(mol K) (298 K).", "Measured on MgSiO3 (enstatite, Pbca): heat capacity 82.1 J/(mol K) (298 K).", "Measured on MgSiO3 (enstatite, Pbca): heat capacity 81.38 J/(mol K) (298 K).", "Measured on MgSiO3 (R-3): highest zone-centre phonon 802 cm⁻¹ (powder, 293 K, Raman spectroscopy).", "Measured on MgSiO3 (I): standard entropy 67.77 J/(mol K), or 13.55 J/(K·mol of atoms) (298.15 K).", "Measured on MgSiO3 (phase not stated): standard entropy 16.2 cal/(mol K), or 13.6 J/(K·mol of atoms) (298 K).", "Measured on MgSiO3 (enstatite, Pbca): standard entropy 66.17 J/(mol K) (298 K, assessed for consistency with phase equilibria)."], "structure": {"cell": {"a": 9.264, "b": 8.727, "c": 5.318}, "sites": [["Mg", "4c", 0, 0.0962, 0.25], ["Mg", "4c", 0, 0.7372, 0.25], ["Si", "8d", 0.2078, 0.4088, 0.0662], ["O", "8d", 0.1181, 0.0939, 0.5783], ["O", "8d", 0.123, 0.2502, 0.0696], ["O", "8d", 0.1505, 0.5247, 0.2899]], "relaxed_in": "r²SCAN", "starting_structure": "a calculated one from the Materials Project"}, "ground_state": {"method": "r²SCAN", "program": "dft", "energy_above_hull_meV_per_atom": 6, "magnetic_order": "none"}, "notes_on_the_results": {"notes": ["The optical frequencies at Γ are without the shift of the longitudinal modes, which takes none above the highest.", "The zone's boundary is listed only where a wave doubles the cell. The softest mode there has 54% of its kinetic energy on O, 28% on Si and 18% on Mg, and moves the atoms mostly along c. O moves furthest.", "The remaining notes are on the crystal's structure and ground state.", "The crystal's relaxation moved far from the starting structure.", "The crystal lies 6 meV per atom above another structure of this formula, a measured one (COD 1548551) in space group P2_1/c."]}, "run_times": {"this_property": ["r²SCAN single point (40 atoms, 32 k-points): 43 s on 4 vCPUs (Intel Xeon).", "r²SCAN single point, 139 runs: from 6 s (40 atoms, 32 k-points) to 86 s (80 atoms, 16 k-points) on 16 vCPUs, summing to 47 min.", "r²SCAN DFPT permittivity and Born charges with their ground state (40 atoms, 24 k-points, further k-points of its own for the field's response): 17 s on 16 vCPUs (AMD EPYC).", "phonopy, phonon spectrum and thermal properties from given force constants (40 atoms): 9 s on 4 vCPUs (AMD EPYC).", "phonopy, phonon density of states from given force constants (40 atoms): 4 s on 4 vCPUs (AMD EPYC).", "phonopy, phonon dispersion from given force constants (40 atoms): 2 s on 4 vCPUs (AMD EPYC).", "Together these used 13 vCPU-hours."]}}